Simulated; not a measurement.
{"formula": "LiMg4Os2H13", "space_group": "P6_3/mmc", "property": "lattice thermal conductivity", "of": {"temperature_K": 300}, "method": {"name": "harmonic phonons by finite displacements in r²SCAN", "program": "Our DFT code for the forces and phonopy 4.13 for the interpolation, with our own scripts for the force constants and sums", "known_error": "In our tests of r²SCAN, 11 of 136 crystals with a measured structure had an imaginary mode, and in 7 crystals whose lowest mode was at 20i to 73i cm⁻¹, VASP's lay within 9 cm⁻¹ of it."}, "notes": ["The values leave out spin–orbit coupling.", "The remaining notes are on the crystal's structure and ground state.", "The gap in r²SCAN is typically 20 to 30% too narrow, by our tests.", "With spin–orbit coupling a gap in r²SCAN is usually too narrow, so it needn't be nearer the real one than the gap without."], "caution": "Some of these results are doubtful; see the notes after them.", "structure": {"cell": {"a": 4.696, "c": 18.359}, "sites": [["Li", "2c", "1/3", "2/3", 0.25], ["Mg", "4e", 0, 0, 0.1493], ["Mg", "4f", "1/3", "2/3", 0.5525], ["Os", "4f", "1/3", "2/3", 0.1046], ["H", "2b", 0, 0, 0.25], ["H", "12k", 0.1648, 0.3296, 0.0514], ["H", "12k", 0.4992, 0.9984, 0.1604]], "relaxed_in": "r²SCAN", "starting_structure": "a calculated one from the Materials Project"}, "values": {"conductivity_W_per_m_K": null}, "ground_state": {"method": "r²SCAN", "program": "our DFT code", "energy_above_hull_meV_per_atom": 0, "magnetic_order": "none"}, "notes_on_the_results": {"notes": ["No conductivity was calculated, since the Boltzmann equation needs every phonon to be real.", "There are imaginary modes at 2 of the 4 wavevectors that were calculated. The lowest calculated mode is 52i cm⁻¹ at M. It has 77% of its kinetic energy on Li and 21% on H, and moves the atoms mostly perpendicular to c. Li moves furthest. So the crystal would distort at 0 K, unless zero-point motion prevents it. Heat can make such a structure stable, which harmonic phonons can't show."]}, "run_times": {"this_property": ["Our DFT code, r²SCAN single point (40 atoms, 72 k-points): 20 s on 4 vCPUs (Intel Xeon).", "Our DFT code, r²SCAN single point, 62 runs: from 12 s (40 atoms, 72 k-points) to 46 s (80 atoms, 36 k-points) on 16 vCPUs (AMD EPYC), summing to 30 min.", "Our DFT code, r²SCAN DFPT permittivity and Born charges with their ground state (40 atoms, 50 k-points, further k-points of its own for the field's response): 14 s on 16 vCPUs (AMD EPYC).", "phonopy, phonon spectrum and thermal properties from given force constants (40 atoms): 23 s on 4 vCPUs (Intel Xeon).", "phonopy, phonon density of states from given force constants (40 atoms): 4 s on 4 vCPUs (Intel Xeon).", "Together these used 8.1 vCPU-hours."]}}